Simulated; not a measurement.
{"property": "cleavage", "host": "Bi", "host_structure": "A7", "plane": "(1 1 -2 0)", "series": ["The cleavage of A7 Bi", "The cleavage of A7 crystals on (1 1 -2 0)"], "definition": "The work of separation is the energy to part the crystal at a cut, per unit area, and so is the sum of the two new faces' energies. The rigid one moves the two sides apart with no atom relaxed, and the traction is its slope with the opening. The cut is the one with the lowest relaxed work that was found in the plane's own cell, and the lowest work also counts any wider cell that was searched. Griffith's toughness is the stress intensity at which a sharp mode-I crack on this plane releases the lowest work, by anisotropic elasticity in plane strain. It is given as a range over the directions of the crack's front. It leaves out lattice trapping and plastic flow, so a ductile metal's real toughness is far higher. The z axis is the plane's normal, so a slab's upper face is (1 1 -2 0).", "method": "r²SCAN in VASP 6.6.1 (a patched build), on 14 atoms that are 15.9 Å thick, in a cell of 4.90 × 6.67 Å at 84°, with about 12.5 Å of vacuum once they're apart. The learned potential PET-MAD ranked 2 cuts of the plane's own cell, and searched the lowest for other forms, in 66 relaxations from shakes and bursts of heat. It searched 3 doubled cells and the 2×2 one likewise, for reconstructions and stepped cuts, in 525 more. r²SCAN then relaxed the starts that are listed, and every value and structure here is DFT's. No atom was added or removed, and a reconstruction of a longer period would be missed. Proposed forms in which a layer peels off, or a whole dense plane of a clean face slides onto other sites, were left out, since in a metastable crystal they begin another phase. The slab's middle, with 2 of its atoms, was held as in the crystal. The rest was relaxed on 40 k-points, and the energy is on 96 k-points, with Methfessel–Paxton smearing of 0.16 eV and, where its faces differ, a dipole correction. A relaxation had that only if the slab has a gap and its two vacuum levels differ by over 1 eV. The closed cell has the same points in the plane, and its cut was opened by lengthening its third vector, with fewer points along that as it opens, which can move the curve's tail by up to 3% of the work. All values are from plane waves to 600 eV and the PAW dataset Bi_d_GW. Stresses were corrected for the basis's Pulay stress. The clean cells were run without spin. PBEsol, RPBE and r²SCAN+rVV10 repeated the key energies, and the traction at r²SCAN's peak, as single points on its structures, strained to their own lattices, but for r²SCAN+rVV10, which is on r²SCAN's. The other functionals had the starting moments of r²SCAN's magnetic states, and tried no others. Bader's charges are from critic2. Neighbours are listed out to 3.75 Å, or to 1.22 times the nearest one's distance if that is more, and gaps are those on the k-mesh. There is no spin–orbit coupling, zero-point motion or temperature.", "known_errors": "The main method missed its check against published measurements, most of them taken from abstracts or at second hand: Griffith's toughness was off by 64% (1.3 MPa√m) at the median of 12 measured planes of metallic crystals, and too low in 9, as plastic flow adds to the real one, and the order was right in 60% of the pairs whose measurements differ by over 30%. The plane of lowest toughness was one that is seen to cleave most readily in 36 of 47 crystals. In a sample of planes, a finer k-mesh or a thicker slab moved the work by under 1%, but by 3% where a face reconstructs deeply. Single points in a second code, our DFT code, on the same structures gave most works within 2%, and all within about 4%. With dispersion a slab still attracts its images: twice the vacuum raised such functionals' works by up to 0.013 J/m², which is 3% of a layered crystal's. A harder search of the wider cells was then added wherever a wider form competes, except in metallic elements, but such a plane may have a still lower one. The traction is that of the cut of the lowest rigid work, and on the learned potential another cut's peak is over 10% lower in 4% of planes.", "doubts": ["Some of these results are doubtful; see the notes after them."], "rigid_work_of_separation_J_per_m2": {"r2SCAN": 1.31, "PBEsol": 1.276, "RPBE": 0.967, "r2SCAN+rVV10": 1.571}, "relaxed_work_of_separation_J_per_m2": {"r2SCAN": 0.97, "PBEsol": 0.898, "RPBE": 0.692, "r2SCAN+rVV10": 1.22}, "relaxed_work_of_separation_in_a_wider_cell_J_per_m2": {"r2SCAN": 0.845, "RPBE": 0.504, "r2SCAN+rVV10": 1.144}, "agreement_on_the_lowest_work": "The methods span 0.64 J/m², or 75% of their mean size.", "peak_traction_GPa": {"r2SCAN": 7.92, "PBEsol": 8.06, "RPBE": 6.22, "r2SCAN+rVV10": 8.59}, "agreement_on_the_traction": "The methods span 2.37 GPa, or 31% of their mean size.", "opening_at_the_peak_r2SCAN_ang": 0.72, "Griffith_toughness_r2SCAN_MPa_sqrt_m": [0.177, 0.223], "stiffness_along_the_normal_r2SCAN_GPa": 71, "cut": {"bonds_broken_in_the_cell": "2 Bi–Bi of 3.07 Å, 2 Bi–Bi of 3.64 Å", "outermost_atoms": "2 Bi on both faces", "gap_between_its_atomic_planes_ang": 2.27, "bonds_broken_per_nm2": 12.3, "rigid_work_per_broken_bond_r2SCAN_eV": 0.66}, "perfect_crystal_r2SCAN": {"space_group": "R-3m (166)", "conventional_cell_to_which_the_indices_refer": {"a_ang": 4.531, "c_ang": 12.426, "gamma": 120.0}, "atoms": [{"element": "Bi", "neighbours_ang": "3 Bi at 3.071, 3 Bi at 3.642", "bader_charge_e": 0.0}]}, "rigid_opening_r2SCAN": {"columns": ["opening_ang", "energy_J_per_m2", "traction_GPa"], "rows": ["0 | 0.0 | 0.0", "0.15 | 0.027 | 3.43", "0.3 | 0.097 | 5.72", "0.45 | 0.194 | 7.11", "0.6 | 0.306 | 7.78", "0.72 | 0.4 | 7.92", "0.8 | 0.464 | 7.88", "1.05 | 0.653 | 7.18", "1.4 | 0.876 | 5.55", "1.9 | 1.089 | 3.15", "2.6 | 1.232 | 1.17", "3.6 | 1.292 | 0.29", "apart | 1.31 | –"]}, "starts_on_the_coarser_mesh_r2SCAN": [{"start": "the rigid cut", "cut": {"bonds_broken_in_the_cell": "3 Bi–Bi of 3.07 Å, 3 Bi–Bi of 3.64 Å", "outermost_atoms": "1 Bi on both faces", "shape": "it shares one atomic plane's atoms between the sides"}, "work_J_per_m2": 0.99}, {"start": "the rigid cut", "work_J_per_m2": 0.97, "ended": "as the one given"}, {"start": "a shake of the best", "work_J_per_m2": 0.97}, {"start": "the potential's lowest", "cells": 2, "cut": "another, which is stepped", "work_J_per_m2": 0.85, "ended": "as the one given"}, {"start": "the potential's lowest", "cells": 2, "cut": "another, which is stepped", "work_J_per_m2": 0.86}], "relaxed_slab_r2SCAN": {"work_function_eV": 4.29, "outermost_atoms_of_either_face": [{"element": "Bi", "depth_ang": 0.0, "moved_outwards_ang": -0.19, "moved_sideways_ang": 0.19, "neighbours_ang": "1 Bi at 2.937, 1 Bi at 3.056, 1 Bi at 3.263, 1 Bi at 3.736", "bader_charge_e": -0.02}, {"element": "Bi", "depth_ang": 1.97, "moved_outwards_ang": 0.11, "moved_sideways_ang": 0.08, "neighbours_ang": "2 Bi at 3.056, 1 Bi at 3.263, 1 Bi at 3.314, 1 Bi at 3.614, 1 Bi at 3.628", "bader_charge_e": 0.02}], "structure": {"cell_ang": [[4.899, 0.0, 0.0], [0.708, 6.635, 0.0], [0.0, 0.0, 26.1]], "atoms_ang": ["Bi -4.702 1.857 6.443", "Bi -9.994 -1.857 6.443", "Bi -6.703 5.108 8.409", "Bi -12.184 1.527 8.409", "Bi -8.813 8.486 10.833", "Bi -14.264 4.784 10.833", "Bi -10.812 11.735 13.046", "Bi -16.456 8.170 13.046", "Bi -13.004 15.121 15.260", "Bi -18.454 11.419 15.260", "Bi -15.084 18.379 17.684", "Bi -20.565 14.797 17.684", "Bi -17.274 21.763 19.649", "Bi -22.566 18.048 19.649"]}}, "slab_in_the_wider_cell_r2SCAN": {"cell": "7.85 × 8.69 Å at 108°", "sort": "a stepped cut, which shares the atoms otherwise between the sides", "work_function_eV": 3.9, "outermost_atoms_of_either_face": [{"element": "Bi", "depth_ang": 0.0, "neighbours_ang": "1 Bi at 3.023, 1 Bi at 3.036, 1 Bi at 3.058", "bader_charge_e": -0.03}, {"element": "Bi", "depth_ang": 0.14, "neighbours_ang": "1 Bi at 3.038, 2 Bi at 3.054, 1 Bi at 3.580", "bader_charge_e": 0.0}, {"element": "Bi", "depth_ang": 1.71, "neighbours_ang": "2 Bi at 3.016, 1 Bi at 3.029", "bader_charge_e": -0.02}, {"element": "Bi", "depth_ang": 1.73, "neighbours_ang": "1 Bi at 3.012, 1 Bi at 3.049, 1 Bi at 3.074", "bader_charge_e": -0.01}, {"element": "Bi", "depth_ang": 1.77, "neighbours_ang": "2 Bi at 3.022, 1 Bi at 3.086, 1 Bi at 3.580", "bader_charge_e": 0.01}], "structure": {"cell_ang": [[4.191, -6.635, 0.0], [5.607, 6.635, 0.0], [0.0, 0.0, 28.4]], "atoms_ang": ["Bi -5.468 0.005 6.686", "Bi -12.902 1.103 8.269", "Bi -1.601 5.022 8.578", "Bi -5.474 -3.051 6.543", "Bi -5.914 5.062 8.252", "Bi -14.251 4.806 10.893", "Bi -3.720 8.507 10.709", "Bi -7.478 2.479 8.315", "Bi -8.816 8.353 10.868", "Bi -16.454 8.170 13.045", "Bi -5.911 11.734 13.045", "Bi -9.416 4.897 10.868", "Bi -10.810 11.734 13.045", "Bi -18.550 11.487 15.311", "Bi -8.007 15.052 15.311", "Bi -11.556 8.170 13.045", "Bi -12.905 15.052 15.311", "Bi -20.544 14.869 17.487", "Bi -10.146 18.325 17.488", "Bi -13.651 11.487 15.311", "Bi -15.109 18.415 17.463", "Bi -23.445 18.160 20.104", "Bi -12.084 20.743 20.041", "Bi -15.842 14.715 17.646", "Bi -16.457 22.119 20.087", "Bi -23.892 23.217 21.670", "Bi -14.088 26.272 21.812", "Bi -17.961 18.200 19.777"]}}, "notes_on_the_results": {"doubts": ["The wider slab's relaxation reaches its held middle, whose bonds changed by up to 4.2% and whose forces reach 0.1 eV/Å. So a thicker slab may give a lower work."]}, "run_times": ["r²SCAN relaxation of the crystal, in VASP (2 atoms): 944 s on 16 vCPUs (AMD EPYC).", "a search of cuts and their faces on the learned potential PET-MAD (14 atoms): 127 s on 16 vCPUs (AMD EPYC).", "r²SCAN relaxation of a slab, in VASP, 2 runs (14 atoms): 2,909 to 12,343 s each on 16 vCPUs (AMD EPYC).", "r²SCAN relaxation of a slab, from a shake, in VASP (14 atoms): 4,023 s on 16 vCPUs (AMD EPYC).", "r²SCAN single point of a slab, in VASP, 4 runs (14 atoms): 935 to 2,225 s each on 16 vCPUs (AMD EPYC, Intel Xeon).", "r²SCAN single point of the closed cell, in VASP (14 atoms): 1,602 s on 16 vCPUs (AMD EPYC).", "r²SCAN single point of a partly opened cut, in VASP, 10 runs (14 atoms): 1,985 to 3,620 s each on 16 vCPUs (AMD EPYC, Intel Xeon).", "a single point, in VASP, with no result as it passed its time limit: 36,004 s on 16 vCPUs (Intel Xeon).", "r²SCAN single point of a partly opened cut, in VASP (14 atoms): 1,503 s on 32 vCPUs (Intel Xeon).", "PBEsol relaxation of the crystal, in VASP (2 atoms): 343 s on 16 vCPUs (AMD EPYC).", "PBEsol single point of the closed cell, in VASP (14 atoms): 973 s on 16 vCPUs (Intel Xeon).", "PBEsol single point of a slab, in VASP, 2 runs (14 atoms): 1,302 to 1,468 s each on 16 vCPUs (AMD EPYC).", "PBEsol single point of a partly opened cut, in VASP (14 atoms): 1,352 s on 16 vCPUs (AMD EPYC).", "RPBE relaxation of the crystal, in VASP (2 atoms): 421 s on 16 vCPUs (AMD EPYC).", "RPBE single point of the closed cell, in VASP (14 atoms): 841 s on 16 vCPUs (AMD EPYC).", "RPBE single point of a slab, in VASP, 2 runs (14 atoms): 939 to 1,965 s each on 16 vCPUs (AMD EPYC, Intel Xeon).", "RPBE single point of a partly opened cut, in VASP (14 atoms): 2,178 s on 16 vCPUs (AMD EPYC).", "r²SCAN+rVV10 single point of the closed cell, in VASP (14 atoms): 2,136 s on 16 vCPUs (AMD EPYC).", "r²SCAN+rVV10 single point of a slab, in VASP, 2 runs (14 atoms): 1,940 to 3,131 s each on 16 vCPUs (AMD EPYC).", "r²SCAN+rVV10 single point of a partly opened cut, in VASP (14 atoms): 3,907 s on 16 vCPUs (AMD EPYC).", "a search of faces in a wider cell on the learned potential PET-MAD, 4 runs (28 to 56 atoms): 180 to 805 s each on 16 vCPUs (AMD EPYC, Intel Xeon).", "r²SCAN relaxation of a slab, in VASP, 3 runs (28 atoms): 2,386 to 7,950 s each on 32 vCPUs (AMD EPYC).", "r²SCAN single point of a slab, in VASP, 2 runs (28 atoms): 2,756 to 4,036 s each on 32 vCPUs (AMD EPYC).", "PBEsol single point of a slab, in VASP, 2 runs (28 atoms): 3,817 to 3,843 s each on 32 vCPUs (AMD EPYC, Intel Xeon).", "RPBE single point of a slab, in VASP, 2 runs (28 atoms): 2,009 to 4,891 s each on 32 vCPUs (AMD EPYC, Intel Xeon).", "r²SCAN+rVV10 single point of a slab, in VASP, 2 runs (28 atoms): 5,394 to 6,331 s each on 32 vCPUs (Intel Xeon).", "r²SCAN phonons and stiffness of the unstrained crystal, in VASP (32 atoms): 7,834 s on 32 vCPUs (AMD EPYC)."]}